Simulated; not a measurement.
{"formula": "Tl2Cu2SnS4", "space_group": "Ibam", "property": "band gap", "method": {"name": "HSE06, without phonons or spin–orbit coupling, but for the values that name the coupling", "program": "dft", "known_error": "In our tests on 80 compounds of Cu or Ag, HSE06 missed the measured gap by 0.35 eV on average, and was usually too narrow."}, "notes": ["HSE06's band edges were sought on its k-mesh, at points where the ground state's bands lie at or near their edges, and where its own levels pointed to a narrower gap. So a place that symmetry doesn't fix is usually taken from those bands, and is only rough.", "The change that spin–orbit coupling makes to the gap is from HSE06 made self-consistent with it.", "Coordinates of k are in the reciprocal axes of the conventional cell."], "structure": {"cell": {"a": 5.29, "b": 11.503, "c": 13.614}, "sites": [["Tl", "8j", 0.2364, 0.3789, 0], ["Cu", "8g", 0, 0.2748, 0.25], ["Sn", "4a", 0, 0, 0.25], ["S", "16k", 0.2328, 0.1308, 0.1448]], "relaxed_in": "r²SCAN", "starting_structure": "a measured one from the Crystallography Open Database"}, "values": {"band_gap_eV": 1.04, "gap_type": "indirect", "valence_top_at": "near k = (0.35, 0, 0)", "conduction_bottom_at": "Γ", "least_direct_gap_eV": 1.55, "least_direct_gap_at": "near k = (0.28, 0, 0)", "band_gap_with_spin_orbit_eV": 0.91, "least_direct_gap_with_spin_orbit_eV": 1.39}, "measured": ["Measured: band gap 1.4 eV (powder)."], "ground_state": {"method": "r²SCAN", "program": "dft", "energy_above_hull_meV_per_atom": 35, "band_gap_eV": 0.43, "band_gap_with_spin_orbit_eV": 0.32, "magnetic_order": "none"}, "run_times": {"this_property": ["HSE06 single point with band energies, 2 runs (18 atoms): 33 s (16 k-points, bands at 2 k-points) and 45 s (45 k-points, bands at 10 k-points) on 16 vCPUs (AMD EPYC).", "HSE06+SOC single point with band energies (18 atoms, 16 k-points, bands at 2 k-points): 2.1 min on 32 vCPUs (AMD EPYC).", "Together these used 87 vCPU-minutes."]}}